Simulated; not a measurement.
{"formula": "BiPtAlO6", "space_group": "P-31c", "property": "band gap", "method": {"name": "HSE06, without phonons or spin–orbit coupling, but for the values that name the coupling", "program": "dft", "known_error": "We have no test on such crystals, and in our tests on nine compounds of Pd, Pt or Ir without moments, none an oxide, fluoride or chloride, HSE06 missed the measured gap by 0.3 eV on average, either way."}, "notes": ["HSE06's band edges were sought on its k-mesh, at points where the ground state's bands lie at or near their edges, and where its own levels pointed to a narrower gap. So a place that symmetry doesn't fix is usually taken from those bands, and is only rough.", "The change that spin–orbit coupling makes to the gap is from HSE06 made self-consistent with it.", "Coordinates of k are in the reciprocal axes of the conventional cell."], "caution": "Some of these results are doubtful; see the notes after them.", "values": {"band_gap_eV": 0.57, "gap_type": "indirect", "valence_top_at": "near k = (0.57, −0.14, 0.38)", "conduction_bottom_at": "Γ", "least_direct_gap_eV": 1.1, "least_direct_gap_at": "Γ", "band_gap_with_spin_orbit_eV": 0.56, "least_direct_gap_with_spin_orbit_eV": 0.95}, "structure": {"cell": {"a": 5.035, "c": 9.086}, "sites": [["Bi", "2b", 0, 0, 0], ["Pt", "2c", "1/3", "2/3", 0.25], ["Al", "2d", "2/3", "1/3", 0.25], ["O", "12i", 0.0142, 0.3627, 0.6337]], "relaxed_in": "r²SCAN", "starting_structure": "a calculated one from the Alexandria database"}, "ground_state": {"method": "r²SCAN", "program": "dft", "energy_above_hull_meV_per_atom": 75, "band_gap_eV": 0.0, "band_gap_with_spin_orbit_eV": 0.0, "magnetic_order": "none"}, "notes_on_the_results": {"notes": ["The structure was relaxed as a metal's, since r²SCAN leaves it no gap.", "In so narrow a gap the coupling may have inverted the bands, which this calculation doesn't check.", "The remaining notes are on the crystal's structure and ground state.", "The ground state's bands, in r²SCAN, touch or overlap only slightly, and that functional can close a real gap.", "Spin–orbit coupling takes the ground state's density of states at the Fermi level from 0.06 to 0.04 per eV per atom."]}, "run_times": {"this_property": ["HSE06 single point with band energies (18 atoms, 75 k-points, bands at 4 k-points): 28 s on 16 vCPUs (AMD EPYC).", "HSE06 single point (18 atoms, 75 k-points): 19 s on 16 vCPUs (AMD EPYC).", "HSE06+SOC single point with band energies, 2 runs (18 atoms, 75 k-points): 2.9 min (bands at 3 k-points) and 2.9 min (bands at 2 k-points) on 32 vCPUs (AMD EPYC).", "Together these used 3.3 vCPU-hours."]}}